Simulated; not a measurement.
{"formula": "Y3Mg7Pt4", "space_group": "C2/m", "property": "plasma frequency and Fermi velocity", "method": {"name": "r²SCAN", "program": "The DFT code and BoltzTraP2 26.3.1", "known_error": "In our tests on 28 metals, its plasma frequencies missed the measured ones by 13% in the median and were mostly too high, most of all in the magnets Fe and FeSn, at 1.7 and 2.6 times the measured."}, "notes": ["BoltzTraP2 interpolated the bands from 4456 irreducible k-points. The sums over the Fermi surface are at 300 K, without spin–orbit coupling. The plasma frequency is Drude's, unscreened. All electrons are taken to have one mean free path λ, which isn't calculated. Correlations that make electrons heavier are left out."], "structure": {"cell": {"a": 15.96, "b": 4.221, "c": 10.423, "beta": 123.83}, "sites": [["Y", "2a", 0, 0, 0], ["Y", "4i", 0.3023, 0, 0.2845], ["Mg", "2c", 0, 0, 0.5], ["Mg", "4i", 0.1704, 0, 0.4314], ["Mg", "4i", 0.3207, 0, 0.9877], ["Mg", "4i", 0.4864, 0, 0.7064], ["Pt", "4i", 0.1106, 0, 0.8169], ["Pt", "4i", 0.3354, 0, 0.7427]], "relaxed_in": "r²SCAN", "starting_structure": "a calculated one from the Alexandria database"}, "values": {"plasma_frequency_eV": 3.77, "rms_fermi_velocity_1e5_m_per_s": 4.57, "resistivity_times_mean_free_path_1e-16_ohm_m2": 17.3, "lowest_plasma_frequency_eV": 2.96, "highest_plasma_frequency_eV": 4.79, "resistivity_times_mean_free_path_along_best_axis_1e-16_ohm_m2": 11.0, "resistivity_times_mean_free_path_along_worst_axis_1e-16_ohm_m2": 26.3}, "ground_state": {"method": "r²SCAN", "program": "dft", "energy_above_hull_meV_per_atom": 55, "magnetic_order": "none"}, "notes_on_the_results": {"notes": ["The plasma frequency is 4.79 eV along b, 3.30 at 20° from [101] and 2.96 at 8° from [10−1], with a root mean square of 3.77. On their own k-mesh, these sums have 0.54 states per eV and atom at the Fermi level.", "The resistivity times λ is 11.0 × 10⁻¹⁶ Ω m² along b, 22.2 at 20° from the normal to the bc plane and 26.3 at 20° from c, with a harmonic mean of 17.3."]}, "run_times": {"this_property": ["r²SCAN single point with band energies, 13 runs (14 atoms, 160 k-points): from 12 s (bands at 205 k-points) to 62 s (bands at 1,114 k-points) on 16 vCPUs, summing to 6.9 min.", "BoltzTraP2, band interpolation and Boltzmann transport, 4 runs (14 atoms, 9 bands): from 3 s (85 irreducible k-points) to 10 s (1,580 irreducible k-points) on 4 vCPUs (AMD EPYC), summing to 21 s.", "BoltzTraP2, band interpolation and Boltzmann transport (14 atoms, 9 bands, 4,456 irreducible k-points): 64 s on 32 vCPUs (AMD EPYC).", "Together these used 2.4 vCPU-hours."]}}